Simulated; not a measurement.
{"formula": "Cs2Hg3S4", "space_group": "Ibam", "property": "the band gap in LAK, TASK, mTASK or HLE17, semilocal stand-ins for a hybrid", "method": {"name": "a meta-GGA made for gaps, starting from the crystal as relaxed in r²SCAN+rVV10", "program": "VASP 6.6.1", "settings": {"functional": "mTASK"}, "run_in": "mTASK", "in_general": "Each meta-GGA is self-consistent on the ground state's structure and magnetic order, without spin–orbit coupling. Against measured gaps, our mean signed errors for s–p semiconductors and for insulators over 4.5 eV were: TASK +0.1 and −0.5 eV, mTASK +0.4 and +0.5, LAK −0.2 and −2.4, HLE17 −0.3 and −1.7, and r²SCAN −0.6 and −2.5. All were low for oxides with empty d shells, and TASK averaged −0.7 in oxides and fluorides. VASP gives the levels, and our own scripts find the band edges. Any check in GPAW calls Libxc through a wrapper of our own for LAK and HLE17, and makes some of its PAW files afresh."}, "structure": {"cell": {"a": 6.252, "b": 11.627, "c": 14.379}, "sites": [["Cs", "8j", 0.2407, 0.3799, 0], ["Hg", "4a", 0, 0, 0.25], ["Hg", "8g", 0, 0.3431, 0.25], ["S", "16k", 0.2215, 0.1326, 0.1414]], "relaxed_in": "r²SCAN+rVV10", "starting_structure": "a measured one from the Crystallography Open Database"}, "values": {"band_gap_in_mTASK_in_eV": 3.44, "excess_of_the_least_direct_gap_over_the_band_gap_in_mTASK_in_eV": 0.04}, "notes_on_the_results": {"notes": ["Band gap in mTASK, by VASP, on the structure that r²SCAN+rVV10 gave: 3.44 eV, indirect, from a point near k = (0.27, 0, 0) to Γ. At their nearest, the two edges' k-points lie 0.27 Å⁻¹ apart. The least direct gap is 3.48 eV, at Γ. Here k is in the reciprocal axes of the conventional cell.", "Band gap in r²SCAN+rVV10 itself, by our DFT code in the ground state: 2.26 eV, direct, at Γ."]}, "run_times": {"this_calculation": ["VASP, mTASK ground state and band-edge search (18 atoms, 24 k-points): 16 min on 16 vCPUs (AMD EPYC)."]}}